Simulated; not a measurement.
{"film": "amorphous In–Zn oxide (In:Zn = 1:5)", "defect": "one added H", "method": "Plane-wave PAW DFT in VASP 6.6.1, with the potentials In_d, Ga_d_GW, Zn, O and H, at 450 eV, in a periodic amorphous cell of about 72 metal atoms, made self-consistent at the one k-point (¼, ¼, ¼). Each run begins with a rough one in PBEsol, which in a charged cell gives a BRMIX warning, as it starts from neutral atoms. Every run is a single point at a structure that r²SCAN relaxed in our DFT code, in a cell that a learned potential had quenched. A defect's structure is a minimum from a search about one site. It needn't be the lowest there, nor its charge the stable one. The cell has one defect for about 100 O, and a uniform background cancels any charge. Its O are matched to the perfect film's by the least movement, which also names any vacant site, and a distance from the defect is from the nearest of that site and its H. r²SCAN and LAK are meta-GGAs, and HSE06 is a screened hybrid. A shift is a core electron's binding energy, as XPS sees it, less its element's mean in the perfect cell. An initial-state shift has no hole, and is that of the depth of r²SCAN's 1s level, for the metals too. A shift with the hole comes from the cost in total energy of taking an electron from one atom's O 1s, In 3d, Ga 2p or Zn 2p shell and out of the cell, while the valence electrons relax, without spin, and the atoms and the other core electrons are held. That cost less the 1s level's depth is set against its mean over eight O, or two atoms of that metal, drawn at random from the perfect cell, and the difference is added to the initial-state shift. A defect's cell is aligned with the perfect one on the levels of the half of the atoms that lie furthest from the defect. The atoms described are any hydroxyl's O, the nearest metal to any H on metal and, where electrons are trapped, the nearby metal or pair of metals whose spheres gain most s electrons in r²SCAN. Beside an H, those must also match the metals that hold the electrons in our DFT code. If that leaves no O or no metal, the most changed one is added, which is that within 4 Å whose 1s level the defect moves most, up or down. In, Ga and Zn count as bonded to O within 2.65, 2.35 and 2.5 Å, and to H within 2.45, 2.2 and 2.25, and H to O within 1.3.", "film's_making": "The film is modelled by 6 cubic, periodic and stoichiometric cells of 150 atoms, with no surface and no hydrogen of their own. A learned potential cooled each from a melt, at 30 K/ps from 1,900 to 700 K, at no pressure. Most compositions were cooled more slowly, but those like this one then tend to crystallise. 2 more of this film's cells were dropped for beginning to crystallise. r²SCAN relaxed the cells to zero pressure, though a cube keeps a shear stress of about 1 GPa, and aged them: it put a vacancy (neutral, and +2) or a proton at each O, or a hydride beside each metal atom, relaxed, undid that and relaxed again, and kept any form that was over 0.04 eV lower with no O–O or metal–metal bond. A wider search can still find lower ones. A sputtered or ALD film isn't made so, and its structure may differ.", "known_errors": "An initial-state shift can have the wrong sign beside a defect: in our first 450 or so defects, r²SCAN's hole added 0.4 to 1.0 eV at a hydroxyl, and took 0.3 to 1.0 eV from a metal with trapped electrons, 0.2 ± 0.1 from a hydride's metal and 0.1 ± 0.2 from an O beside a vacancy. Beside a charged defect that was alone, with no free carriers, the shifts would be roughly 0.2 eV higher for each positive charge and lower for each negative one, which can be 100% of them, and that isn't added. The few drawn atoms leave the zero of the shifts with a hole unsure by about 0.04 eV, or 8% of a shift of 0.5 eV. In five defects' cells, a cutoff of 600 eV or four k-points moved r²SCAN's shifts by at most 0.01 eV, or 2% of their mean size. Between gases, such shifts were within about 5% of those of PySCF with all electrons, though each metal had only two or three gases. No larger cell was tried, and no second code has repeated a film.", "lab_check": "Against hydroxyls' measured O 1s shifts in eight crystalline hydroxides and oxyhydroxides, r²SCAN's were 14% (0.16 eV) off on average, mostly too small, which passes our bar of 25%. LAK's and HSE06's were 12% off. In amorphous InGaZnO₄, ZnGa₂O₄ and ZnAl₂O₄, seven separations of O 1s from a metal's line, less the same in that metal's own oxide, were 92% (0.23 eV) off in r²SCAN, which misses that bar, though the sources themselves scatter by 0.1 to 0.3 eV. The shifts of metal–metal bonds in GaSe and InSe had the right sign and were 33% too small, but are too few for a test. No shift at a vacancy or a hydride was checked.", "series": "XPS shifts: added H atoms in amorphous In–Zn oxide (In:Zn = 1:5)", "cell": {"name": "cell 5, site 98", "atoms_with_no_defect": "In12 Zn60 O78", "side_Å": 12.18, "film's_density_g/cm³": 5.92}, "charge": "+1", "hydrogen_is": "a hydroxyl", "atoms_within_4_Å_of_the_defect_or_described_below,_by_their_numbers_in_this_cell,_xyz_in_Å": "H 150: 0.00 0.00 0.00; O 125: 0.21 -0.70 0.70; O 120: -0.06 1.21 -0.97; Zn 52: -1.03 -2.10 0.19; Zn 40: 2.38 0.25 0.29; Zn 20: -0.27 0.06 2.45; Zn 65: 0.02 2.57 0.44; O 78: 2.27 -0.36 -1.54; O 138: 0.50 1.92 2.23; O 79: -0.58 -2.29 -1.84; Zn 33: 1.41 -2.21 -1.61; In 3: 1.08 1.11 -2.77; In 11: -1.94 1.79 -1.80; O 89: -2.23 0.31 2.50; O 143: -1.95 2.93 0.31; O 98: -2.97 -1.94 0.14; O 93: 2.17 -2.92 0.10; O 121: 3.03 2.16 0.35; Zn 47: -3.51 -0.42 1.21; O 106: 3.24 -0.60 1.85; Zn 61: -3.40 -0.95 -1.50; O 91: -2.50 0.05 -2.97; O 101: -3.79 0.77 -0.47; Zn 68: -2.35 2.28 2.14", "atoms": [{"line": "O 1s of atom 125", "is": "a hydroxyl's O", "neighbours_(and_how_many_O_each_metal_has)": "Zn at 1.94 Å (4 O), Zn at 1.97 Å (4 O), Zn at 2.40 Å (4 O); H at 1.014 Å", "from_the_defect_Å": 1.01, "in_the_perfect_film": "Zn at 1.92 Å (4 O), Zn at 1.94 Å (4 O), Zn at 2.04 Å (4 O), Zn at 2.11 Å (5 O)", "moved_from_there_Å": 0.56, "initial-state_shift_in_r²SCAN_eV": 0.6, "of_which_the_change_from_the_perfect_film_eV": 0.6, "shift_with_the_hole_eV": {"r²SCAN": 1.19, "LAK": 1.31, "HSE06": 1.23}}, {"line": "Zn 2p of atom 40", "is": "the most changed metal within 4 Å", "neighbours": "O at 1.93, 1.98, 2.02 and 2.40 Å; nearest metal Zn at 2.98 Å", "from_the_defect_Å": 2.41, "in_the_perfect_film": "O at 1.98, 2.11, 2.14, 2.23 and 2.23 Å; nearest metal Zn at 2.81 Å", "moved_from_there_Å": 0.55, "initial-state_shift_in_r²SCAN_eV": 0.73, "of_which_the_change_from_the_perfect_film_eV": 0.45, "shift_with_the_hole_eV": {"r²SCAN": 0.78, "LAK": 0.84, "HSE06": 0.83}}], "other_atoms_within_4_Å": {"columns": "the atom (and its neighbours), its distance from the defect in Å, its initial-state shift in r²SCAN, and the change in that from the perfect film, in eV", "rows": ["O 120 (In2Zn, was In2Zn2) 1.55 0.14 0.07", "Zn 52 (4 O) 2.35 0.16 0.06", "Zn 20 (4 O) 2.47 -0.14 0.08", "Zn 65 (4 O) 2.60 0.02 0.05", "O 78 (InZn3) 2.77 0.34 0.23", "O 138 (Zn4) 2.98 0.10 0.00", "O 79 (In2Zn2) 2.99 0.15 -0.04", "Zn 33 (4 O) 3.07 -0.06 0.05", "In 3 (5 O) 3.17 0.21 0.01", "In 11 (6 O) 3.20 0.10 -0.12", "O 89 (Zn4) 3.36 0.26 -0.05", "O 143 (In2Zn3) 3.53 0.22 -0.10", "O 98 (Zn4) 3.55 0.10 -0.02", "O 93 (Zn4) 3.63 0.08 0.06", "O 121 (Zn4) 3.74 0.33 0.26", "Zn 47 (4 O) 3.74 -0.10 -0.06", "O 106 (InZn3) 3.78 0.69 0.55", "Zn 61 (4 O) 3.83 0.26 -0.01", "O 91 (In2Zn2) 3.89 0.59 -0.06", "O 101 (In2Zn3) 3.89 0.07 0.03", "Zn 68 (4 O) 3.91 0.06 -0.04"]}, "initial-state_shifts_in_r²SCAN_of_the_cell's_77_O_other_than_a_hydroxyl's": {"mean_change_from_the_perfect_film_of_the_12_within_4_Å_eV": 0.08, "greatest_eV": {"here": 0.83, "at_the_same_sites_in_the_perfect_film": 0.9}, "number_over_+0.8_eV": {"here": 1, "at_the_same_sites_in_the_perfect_film": 1}}, "rough_addition_to_the_shifts_beside_the_defect_if_it_were_alone,_with_no_background_or_free_carriers,_as_a_point_charge_in_the_film's_calculated_static_permittivity_eV": 0.23, "mean_seconds_for_one_hole_on_16_vCPUs,_with_the_last_two_starting_from_r²SCAN's_orbitals": {"the start in PBEsol": 150, "r²SCAN": 250, "LAK": 312, "HSE06": 1698}, "run_times": ["r²SCAN ground state, with core levels and field gradients, in VASP, 2 runs (150 to 151 atoms): 323 to 380 s each on 16 vCPUs (AMD EPYC, Intel Xeon).", "single points with a core hole in r²SCAN, then LAK, then HSE06, in VASP, 2 runs (151 atoms): 2,088 to 2,735 s each on 16 vCPUs (AMD EPYC, Intel Xeon).", "LAK ground state, with core levels and field gradients, in VASP (151 atoms): 358 s on 16 vCPUs (AMD EPYC).", "HSE06 ground state, with core levels and field gradients, in VASP (151 atoms): 1,951 s on 16 vCPUs (AMD EPYC)."]}